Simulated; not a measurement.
{"formula": "V2O3", "space_group": "R-3c", "property": "relaxed structure and ground state", "method": {"name": "r²SCAN0", "program": "dft", "in_general": "The crystal is relaxed with density functional theory in a plane-wave PAW code, using r²SCAN0, a hybrid of r²SCAN with a quarter of exact exchange, with spin. DFT starts from a learned potential's guess (PET-MAD or PET-OMat) where that lies near the starting structure, and from the starting structure too where the guess goes far. A few collinear magnetic orders are tried wherever a moment survives, and the relaxation keeps the starting symmetry unless such an order lowers it. All this is at 0 K, for perfectly ordered crystals, without zero-point energy, spin–orbit coupling, a Hubbard U or long-range dispersion forces. Here r²SCAN relaxes each crystal first and searches its magnetic orders. r²SCAN0 then relaxes it again on a coarser k-mesh, and its energy is corrected to the usual mesh by the change that r²SCAN shows between the two. In HSE06, where we tested it, that leaves an error of about 2 meV per atom in an insulator, and up to 20 in a metal. Where both functionals give a crystal no moments and a gap of over 0.15 eV, and r²SCAN shows that the coarser mesh displaces its structure, that is corrected in the same way."}, "caution": "Some of these results are doubtful; see the notes after them.", "structure": {"cell": {"a": 5.021, "c": 13.764}, "sites": [["V", "12c", 0, 0, 0.1494], ["O", "18e", 0.3047, 0, 0.25]], "relaxed_in": "r²SCAN0", "starting_structure": "a measured one from the Crystallography Open Database", "before_relaxation": {"space_group": "R-3c", "cell": {"a": 4.942, "c": 14.016}, "sites": [["V", "12c", 0, 0, 0.1533], ["O", "18e", 0.3198, 0, 0.25]]}}, "values": {"volume_Å3_per_atom": 10.02, "density_g_per_cm3": 4.97, "formation_energy_eV_per_atom": -3.119, "band_gap_eV": 3.43, "least_direct_gap_eV": 3.49, "magnetic_order": "antiferromagnetic", "net_spin_moment_μB_per_formula_unit": 0.0, "largest_atomic_spin_moment_μB": 1.5}, "measured": ["Measured at an unlisted temperature: a = 4.942 Å and c = 14.016 Å (Rozier et al., Zeitschrift für anorganische und allgemeine Chemie 628, 1236, 2002; COD 1532124). The relaxed volume is 1.4% larger. In the measured cell, the relaxed fractional coordinates put every atom within 0.08 Å of its measured place."], "notes_on_the_results": {"notes": ["Relaxed V₂O₃: space group R-3c, 10 atoms in the primitive cell, 10.02 Å³ per atom, 4.97 g/cm³", "Neighbours: V has 6 O (3 at 1.97 and 3 at 2.06 Å) [VO₆ octahedron, angles 80 to 100°]. O has 4 V (2 at 1.97 and 2 at 2.06 Å). The shortest V–V distance is 2.77 Å.", "Formation energy: −3.119 eV per atom, from bcc V (space group Im-3m, ferromagnetic in the lowest state that our search found in r²SCAN0, unlike the real metal) and O₂ molecules.", "Magnetism: undecided, since the states that were compared may fill their orbitals differently. The results here are for the one that ends lowest, which is antiferromagnetic, with no net moment. That doubt is from r²SCAN's search. Spins are parallel out to 2.77 Å, and opposed in 2/3 of the V–V pairs at 2.94 Å and in 2/3 at 3.42 Å. The spins form alternating (110) layers, 2.5 Å apart. The moments within atomic spheres, whose radii are about 0.4 of each atom's shortest bond and so grow with it, are V ±1.50 μB. r²SCAN searched the magnetic orders from 14 collinear starts. r²SCAN0 ran two states with opposed spins, and the lowest was then relaxed in it, as were parallel spins. In r²SCAN0 it lies 18.2 meV per V below them.", "This order strains the crystal by up to 2.0% and shifts atoms by up to 0.05 Å, which is averaged out in the structure above. Before that averaging, V has 6 O at 1.94 to 2.11 Å.", "r²SCAN0 began from r²SCAN's result, and ran on a coarser k-mesh. r²SCAN makes this crystal a metal, unlike r²SCAN0, so it can't correct the energy for that mesh, which may leave it off by a few meV per atom.", "r²SCAN had relaxed the crystal to 9.90 Å³ per atom.", "The first relaxation, in r²SCAN, ended with no gap, so r²SCAN0 was also started from the starting structure. That start ended within 4 meV per atom of the first, which is too near to rank them on these k-meshes. The first one's result is given.", "Band gap (r²SCAN0): 3.43 eV, indirect. The least direct gap is 3.49 eV. That is in the zone of the magnetic cell, which is twice as large as the crystal's primitive cell and folds its bands. On this structure r²SCAN has no gap."]}, "run_times": {"this_calculation": ["r²SCAN single point, 22 runs: from 3 s (10 atoms, 200 k-points, light settings) to 1.8 min (10 atoms, 200 k-points, spin-polarised, light settings) on 4 vCPUs, summing to 8.4 min.", "r²SCAN single point, 26 runs (spin-polarised): from 6 s (20 atoms, 100 k-points, light settings) to 1.7 min (20 atoms, 512 k-points) on 16 vCPUs, summing to 11 min.", "r²SCAN relaxation, 5 runs (spin-polarised): from 62 s (10 atoms, 432 k-points, 6 steps) to 3.2 min (20 atoms, 200 k-points, 8 steps) on 16 vCPUs, summing to 9.3 min.", "r²SCAN+U single point, 38 runs: from 5 s (10 atoms, 5×5×5 k-mesh, light settings) to 35 s (20 atoms, 64 k-points, spin-polarised, light settings) on 4 vCPUs, summing to 11 min.", "r²SCAN+U single point, 3 runs (20 atoms, spin-polarised): from 20 s (64 k-points, light settings) to 39 s (216 k-points) on 16 vCPUs, summing to 91 s.", "r²SCAN+U search for the lowest filling of the orbitals, 4 runs (spin-polarised, light settings): from 5 s (20 atoms, 18 k-points) to 50 s (10 atoms, 25 k-points) on 4 vCPUs, summing to 1.7 min.", "r²SCAN0 single point, 13 runs (spin-polarised): from 55 s (10 atoms, 128 k-points) to 72 min (20 atoms, 64 k-points) on 16 vCPUs, summing to 2.3 h.", "PBEsol+U single point, 12 runs (spin-polarised): from 2 s (10 atoms, 25 k-points) to 11 s (20 atoms, 18 k-points) on 4 vCPUs, summing to 73 s.", "PBEsol+U search for the lowest filling of the orbitals, 6 runs (spin-polarised, light settings): from 27 s (10 atoms, 25 k-points) to 3.6 min (20 atoms, 18 k-points) on 4 vCPUs, summing to 7.2 min.", "r²SCAN0 relaxation, 6 runs (spin-polarised): from 3.5 min (10 atoms, 128 k-points, 7 steps) to 52 min (20 atoms, 64 k-points, 9 steps) on 16 vCPUs, summing to 3.0 h.", "r²SCAN single point with band energies, 2 runs (20 atoms, 432 k-points, spin-polarised): 54 s (bands at 24 k-points) and 1.8 min (bands at 324 k-points) on 16 vCPUs (Intel Xeon).", "r²SCAN0 single point with band energies (20 atoms, 72 k-points, bands at 4 k-points, spin-polarised): 11 min on 16 vCPUs (Intel Xeon).", "Together these used 95 vCPU-hours."]}}